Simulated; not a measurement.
{"formula": "RbC4N5", "space_group": "P2_1/c", "property": "refractive index and optical absorption", "method": {"name": "r²SCAN by independent particles, moved to HSE06's gap, without excitons, local fields, phonons or spin–orbit coupling", "program": "dft", "known_error": "In our tests on 54 crystals with direct gaps over 1.2 eV, it missed the refractive index measured below the gap by 3% on average, while Abbe numbers were about a quarter too high, and absorption near the edge was often only half the measured."}, "notes": ["Local fields, which are strong in a molecule or a molecular ion, would lower the index most along its bonds, and can halve the birefringence.", "The remaining notes are on the crystal's structure and ground state.", "The gap in r²SCAN is typically 20 to 30% too narrow, by our tests."], "values": {"refractive_index_at_long_wavelengths": 1.69, "electronic_permittivity": 2.86, "refractive_index_at_589_nm": 1.73, "refractive_index_at_589_nm_by_polarisation": {"at 17° from c": 1.42, "at 30° from a": 1.86, "along b": 1.87}, "birefringence_at_long_wavelengths": 0.401, "birefringence_at_589_nm": 0.443, "abbe_number": 24, "onset_of_direct_absorption_at_1_per_μm_eV": 5.03, "onset_above_band_gap_eV": 0.04, "onset_of_direct_absorption_at_10_per_μm_eV": 5.08, "direct_absorption_at_589_nm_per_μm": 0, "efficiency_of_an_ideal_solar_cell_0.5_μm_thick_by_direct_absorption_percent": 0.0}, "structure": {"cell": {"a": 9.424, "b": 10.64, "c": 7.069, "beta": 102.88}, "sites": [["Rb", "4e", 0.1806, 0.1486, 0.4316], ["C", "4e", 0.1922, 0.5445, 0.4852], ["C", "4e", 0.1938, 0.6764, 0.4755], ["C", "4e", 0.3075, 0.7396, 0.0478], ["C", "4e", 0.4516, 0.7367, 0.6467], ["N", "4e", 0.0765, 0.7458, 0.3923], ["N", "4e", 0.1169, 0.6346, 0.9139], ["N", "4e", 0.192, 0.064, 0.9955], ["N", "4e", 0.2548, 0.6224, 0.0066], ["N", "4e", 0.4297, 0.2182, 0.7711]], "relaxed_in": "r²SCAN", "starting_structure": "a measured one from the Crystallography Open Database"}, "ground_state": {"method": "r²SCAN", "program": "dft", "energy_above_hull_meV_per_atom": 294, "magnetic_order": "none"}, "notes_on_the_results": {"notes": ["Every transition is moved up by 0.84 eV, which makes the least direct gap 5.00 eV, as in HSE06. That is also its band gap, to within 0.02 eV.", "The transition across r²SCAN's least direct gap, at Γ, is forbidden or nearly so: its Kane energy 2|p|²/m is under 0.01 eV. The first transition at that point whose mean Kane energy is 1 eV or more lies 0.14 eV higher. But absorption is strong just above that gap, so the transition across the least direct gap doesn't describe the edge.", "Some polarisation reaches 1 per μm at 5.01 eV, and at 5.12 eV all of them do, a spread of 0.11 eV. The first polarisation lies along b and the last at 40° from a, 90° apart.", "Up to 12 eV, the mean ε₂, smoothed, has 5 peaks, of which the lowest in energy and the most prominent are 5.5 at 5.3 eV, 4.6 at 6.3 eV, 3.2 at 7.1 eV and 4.3 at 9.2 eV.", "The onsets share the error of HSE06's gap. In our tests on crystals other than halides to which it gave 4 to 6 eV, HSE06 missed 14 measured band gaps by 0.4 eV on average, nearly always too narrow, and 28 edges of absorption by as much, either way."]}, "run_times": {"this_property": ["HSE06 single point with band energies (40 atoms, 12 k-points, bands at 6 k-points): 32 s on 32 vCPUs (AMD EPYC).", "r²SCAN single point with independent-particle optics, 2 runs (40 atoms, 24 k-points): 19 s (1 k-point for the optics, 75 empty bands) and 6.1 min (138 empty bands) on 16 vCPUs (AMD EPYC).", "Together these used 2.0 vCPU-hours."]}}